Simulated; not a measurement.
{"formula": "Cu2NiSnO4", "space_group": "P2/m", "property": "magnetic ground state among collinear orders", "method": {"name": "r²SCAN+U (U = 2.4 eV on Ni)", "program": "dft", "known_error": "On oxides and halides with a U in our tests, it told rightly whether a magnet has a net moment or is an antiferromagnet in 158 of 184, missed measured ordered moments by 0.3 μB on average, and gave an order to 10 of 11 that really have none. Its competing phases and elements may have used one too. Put on one zero, their energies agreed within 0.13 meV per atom in nine of ten, but about one magnetic run in fifty ended in another state."}, "notes": ["The moments are spins alone, and a site's is that within a sphere whose radius is about 0.4 of its atom's shortest bond.", "A label such as O1 counts that element's sites, in the structure's order.", "The values with spin–orbit coupling rest on a further run, with no atom moved and the spins started along c. All the others leave it out.", "r²SCAN binds monovalent Cu in oxides too weakly against divalent Cu and the metal, by about 0.1 eV for each Cu atom in our test against measurement. So it makes Cu₂O unstable against CuO and Cu, though the real one is stable.", "In our tests on oxides of divalent Mn or Ni, the gap in r²SCAN with a U was mostly too narrow, by up to 1.8 eV."], "caution": "Some of these results are doubtful; see the notes after them.", "structure": {"cell": {"a": 5.346, "b": 3.16, "c": 6.049, "beta": 107.85}, "sites": [["Cu", "1a", 0, 0, 0], ["Cu", "1e", 0.5, 0.5, 0], ["Ni", "1f", 0, 0.5, 0.5], ["Sn", "1g", 0.5, 0, 0.5], ["O", "2m", 0.1095, 0, 0.3205], ["O", "2n", 0.3986, 0.5, 0.6823]], "relaxed_in": "r²SCAN+U (U = 2.4 eV on Ni)", "starting_structure": "a calculated one from the Materials Project"}, "values": {"magnetic_order": "antiferromagnetic", "kind_of_order_is_decided_in_this_method": true, "net_moment_μB_per_formula_unit": 0.0, "site_moments_μB": {"Ni": [1.69, -1.69], "O1": [0.07, -0.07], "O2": [0.03, -0.03]}, "with_spin_orbit": {"sizes_of_spin_moments_μB": {"Ni": 1.69}}, "without_it_on_the_same_k_points": {"sizes_of_spin_moments_μB": {"Ni": 1.69}}, "list_of_orders": [{"order": "the ground state's order (spins opposed in none of the Ni–Ni pairs at 3.16 Å, all at 5.35 Å and all at 6.05 Å)", "energy_meV_per_magnetic_atom": -3.6}, {"order": "spins opposed in none of the Ni–Ni pairs at 3.16 Å, all at 5.35 Å and none at 6.05 Å", "energy_meV_per_magnetic_atom": -3.2}, {"order": "spins opposed in all of the Ni–Ni pairs at 3.16 Å, none at 5.35 Å and all at 6.05 Å", "energy_meV_per_magnetic_atom": -1.9}, {"order": "spins opposed in half of the Ni–Ni pairs at 3.16 Å, all at 5.35 Å and none at 6.05 Å", "energy_meV_per_magnetic_atom": -1.4}, {"order": "parallel spins", "energy_meV_per_magnetic_atom": 0}]}, "ground_state": {"method": "r²SCAN+U", "program": "dft", "energy_above_hull_meV_per_atom": 20}, "notes_on_the_results": {"notes": ["By their coarse meshes of k-points, the list's energies can be several meV off.", "Spins are parallel out to 3.16 Å, and opposed in all of the Ni–Ni pairs at 5.35 Å and in all at 6.05 Å. The spins form alternating (1 0 −1) layers, 4.6 Å apart.", "This is the lowest state found from ten collinear starts. The list's distances and energies, per Ni, are from rougher runs with fewer k-points, on the structure relaxed from parallel spins. With the full k-points, and relaxed only where that promised a gain, this state lies 3.6 meV per Ni below parallel spins. Relaxing this order promised next to no gain, so its structure is the one to which the parallel start relaxed. The list leaves out further states, from −1.3 up."]}}